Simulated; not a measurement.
{"formula": "Ba2Ir2GaSn3", "space_group": "Cm", "property": "plasma frequency and Fermi velocity", "method": {"name": "r²SCAN", "program": "The DFT code and BoltzTraP2 26.3.1", "known_error": "In our tests on 28 metals, its plasma frequencies missed the measured ones by 13% in the median and were mostly too high, most of all in the magnets Fe and FeSn, at 1.7 and 2.6 times the measured."}, "notes": ["BoltzTraP2 interpolated the bands from 706 irreducible k-points. The sums over the Fermi surface are at 300 K, without spin–orbit coupling. The plasma frequency is Drude's, unscreened. All electrons are taken to have one mean free path λ, which isn't calculated. Correlations that make electrons heavier are left out."], "structure": {"cell": {"a": 12.633, "b": 4.365, "c": 7.55, "beta": 90.28}, "sites": [["Ba", "2a", 0, 0, 0], ["Ba", "2a", 0.1082, 0, 0.5121], ["Ir", "2a", 0.2645, 0, 0.9859], ["Ir", "2a", 0.8261, 0, 0.4972], ["Ga", "2a", 0.7403, 0, 0.8047], ["Sn", "2a", 0.3805, 0, 0.2968], ["Sn", "2a", 0.3873, 0, 0.6945], ["Sn", "2a", 0.713, 0, 0.1845]], "relaxed_in": "r²SCAN", "starting_structure": "a calculated one from the Open Quantum Materials Database"}, "values": {"plasma_frequency_eV": 3.31, "rms_fermi_velocity_1e5_m_per_s": 4.38, "resistivity_times_mean_free_path_1e-16_ohm_m2": 21.3, "lowest_plasma_frequency_eV": 2.22, "highest_plasma_frequency_eV": 4.3, "resistivity_times_mean_free_path_along_best_axis_1e-16_ohm_m2": 13.1, "resistivity_times_mean_free_path_along_worst_axis_1e-16_ohm_m2": 38.4}, "ground_state": {"method": "r²SCAN", "program": "dft", "energy_above_hull_meV_per_atom": 46, "magnetic_order": "none"}, "notes_on_the_results": {"notes": ["The plasma frequency is 4.30 eV along b, 3.07 at 2° from the normal to the ab plane and 2.22 at 2° from a, with a root mean square of 3.31. On their own k-mesh, these sums have 0.57 states per eV and atom at the Fermi level.", "The resistivity times λ is 13.1 × 10⁻¹⁶ Ω m² along b, 26.2 normal to the ab plane and 38.4 along a, with a harmonic mean of 21.3."]}, "run_times": {"this_property": ["r²SCAN single point with band energies, 5 runs (8 atoms, 240 k-points): from 17 s (bands at 112 k-points) to 32 s (bands at 706 k-points) on 16 vCPUs (AMD EPYC), summing to 1.9 min.", "BoltzTraP2, band interpolation and Boltzmann transport, 3 runs (8 atoms, 5 bands): from 3 s (112 irreducible k-points) to 4 s (706 irreducible k-points) on 4 vCPUs (AMD EPYC), summing to 11 s.", "Together these used 30 vCPU-minutes."]}}